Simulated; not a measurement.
{"formula": "TiNb2O7", "space_group": "Cm", "property": "Seebeck coefficient against doping and temperature", "of": {"carriers": "electrons"}, "method": {"name": "Boltzmann equation at a constant relaxation time, on r²SCAN's bands with spin–orbit coupling", "program": "The DFT code and BoltzTraP2 26.3.1", "known_error": "In our only tests with gaps over 1 eV in r²SCAN, on three oxides and TiCoSb, whose gaps reach 2.2 eV, it fell short of all 14 measured coefficients, typically by a third. Our checks add no k-points between the lines that a note describes, so a value can occasionally be off by several times what they show, above all where many bands cross near an edge, as in a supercell."}, "notes": ["Each mass is that of one parabolic band with as many electrons and the same conductivity or Seebeck coefficient.", "While one sign of carrier conducts, the coefficient depends on how the relaxation time changes with energy, and not on its length. The second set of values has scattering in proportion to the density of states, which in doped crystals missed measurements by more, nearly always falling short, and sometimes had the wrong sign.", "The highest power factor is sought among the dopings of 10¹⁷ to 10²¹ per cm³ that give the coefficient the carriers' own sign, and leave the Fermi level within 0.5 eV of the gap.", "Doping only moves the Fermi level in the static crystal's bands, which is crude at 10²¹ per cm³. Phonon drag and polarons are left out, and whether the crystal can be so doped or so heated isn't calculated.", "The remaining notes are on the crystal's structure and ground state.", "The gap in r²SCAN is typically 20 to 30% too narrow, by our tests."], "caution": "Some of these results are doubtful; see the notes after them.", "structure": {"cell": {"a": 20.539, "b": 3.77, "c": 12.015, "beta": 120.13}, "sites": [["Ti", "2a", 0, 0, 0], ["Ti", "2a", 0.0789, 0, 0.6451], ["Ti", "2a", 0.2908, 0, 0.3643], ["Nb", "2a", 0.11, 0, 0.3649], ["Nb", "2a", 0.1818, 0, 0.0055], ["Nb", "2a", 0.7069, 0, 0.6413], ["Nb", "2a", 0.8213, 0, 0.0083], ["Nb", "2a", 0.892, 0, 0.6343], ["Nb", "2a", 0.9248, 0, 0.3746], ["O", "2a", 0.0259, 0, 0.4222], ["O", "2a", 0.048, 0, 0.1972], ["O", "2a", 0.0995, 0, 0.0188], ["O", "2a", 0.1261, 0, 0.815], ["O", "2a", 0.1736, 0, 0.6023], ["O", "2a", 0.2067, 0, 0.3805], ["O", "2a", 0.2504, 0, 0.1974], ["O", "2a", 0.2936, 0, 1.003], ["O", "2a", 0.3708, 0, 0.5817], ["O", "2a", 0.4037, 0, 0.3845], ["O", "2a", 0.4991, 0, -0.0004], ["O", "2a", 0.598, 0, 0.6291], ["O", "2a", 0.6261, 0, 0.4234], ["O", "2a", 0.7103, 0, 0.0074], ["O", "2a", 0.7526, 0, 0.8136], ["O", "2a", 0.7898, 0, 0.6196], ["O", "2a", 0.8264, 0, 0.4044], ["O", "2a", 0.8776, 0, 0.1976], ["O", "2a", 0.9014, 0, 0.9899], ["O", "2a", 0.9494, 0, 0.8037], ["O", "2a", 0.9754, 0, 0.5872]], "relaxed_in": "r²SCAN", "starting_structure": "a calculated one from the Materials Project"}, "values": {"net_doping_per_cm3": [1e+18, 1e+19, 1e+20, 1e+21], "seebeck_coefficient_microvolt_per_K": {"300 K": [-504, -309, -133, -13], "600 K": [-588, -390, -198, -33], "900 K": [-628, -429, -233, -56]}, "seebeck_coefficient_with_scattering_by_density_of_states_microvolt_per_K": {"300 K": [-450, -256, -88, -16], "600 K": [-546, -350, -167, -22], "900 K": [-602, -404, -214, -30]}, "seebeck_coefficient_by_axis_microvolt_per_K": {"best conducting": {"300 K": [-511, -316, -142, -14], "600 K": [-602, -405, -213, -35], "900 K": [-642, -444, -247, -58]}, "second": {"300 K": [-497, -301, -121, 16], "600 K": [-559, -361, -162, -13], "900 K": [-587, -388, -188, -37]}, "third": {"300 K": [-480, -284, -96, 11], "600 K": [-538, -340, -141, -17], "900 K": [-571, -373, -174, -61]}}, "conductivity_over_relaxation_time_1e18_per_ohm_m_s": {"300 K": [0.031, 0.31, 2.9, 17], "600 K": [0.027, 0.27, 2.6, 17], "900 K": [0.024, 0.24, 2.3, 16]}, "conductivity_over_relaxation_time_by_axis_1e18_per_ohm_m_s": {"best conducting": {"300 K": [0.06, 0.6, 5.8, 49], "600 K": [0.057, 0.57, 5.6, 47], "900 K": [0.054, 0.54, 5.3, 44]}, "second": {"300 K": [0.024, 0.23, 2.1, 2.6], "600 K": [0.018, 0.18, 1.6, 3.5], "900 K": [0.014, 0.13, 1.2, 4.1]}, "third": {"300 K": [0.0096, 0.094, 0.76, 0.72], "600 K": [0.0062, 0.061, 0.51, 0.9], "900 K": [0.0043, 0.042, 0.36, 1.1]}}, "undoped_seebeck_coefficient_microvolt_per_K": {"900 K": -800}, "undoped_seebeck_coefficient_with_scattering_by_density_of_states_microvolt_per_K": {"900 K": -1034}, "undoped_seebeck_coefficient_by_axis_microvolt_per_K": {"best conducting": {"900 K": -724}, "second": {"900 K": -1083}, "third": {"900 K": -1055}}, "undoped_conductivity_over_relaxation_time_1e18_per_ohm_m_s": {"900 K": 8.4e-05}, "undoped_conductivity_over_relaxation_time_by_axis_1e18_per_ohm_m_s": {"best conducting": {"900 K": 0.0002}, "second": {"900 K": 4.1e-05}, "third": {"900 K": 1.3e-05}}, "undoped_carriers_of_each_sign_per_cm3": {"900 K": 3000000000000000.0}, "fermi_level_above_the_conduction_band_bottom_eV": {"300 K": [-0.09, -0.02, 0.06, 0.32], "600 K": [-0.23, -0.11, 0.02, 0.32], "900 K": [-0.4, -0.22, -0.02, 0.3]}, "conductivity_mass_in_electron_masses": {"300 K": [0.91, 0.91, 0.97, 1.6], "600 K": [1.0, 1.0, 1.1, 1.6], "900 K": [1.2, 1.2, 1.2, 1.7]}, "seebeck_mass_in_electron_masses": {"300 K": [1.1, 1.1, 1.1, 0.42], "600 K": [1.0, 1.0, 1.0, 0.55], "900 K": [0.94, 0.94, 0.91, 0.63]}, "highest_power_factor_over_relaxation_time_1e10_W_per_m_K2_s": {"300 K": 5.2, "600 K": 10, "900 K": 14}, "doping_at_that_power_factor_per_cm3": {"300 K": 9e+19, "600 K": 1e+20, "900 K": 2e+20}, "seebeck_coefficient_at_that_power_factor_microvolt_per_K": {"300 K": -141, "600 K": -170, "900 K": -179}, "gap_of_these_bands_eV": 1.9}, "ground_state": {"method": "r²SCAN", "program": "dft", "energy_above_hull_meV_per_atom": 24, "magnetic_order": "none"}, "notes_on_the_results": {"notes": ["The bands have a gap of 1.90 eV, against a gap of 1.90 eV without spin–orbit coupling.", "Within 0.3 eV of their bottom, the conduction bands have minima at Γ (one valley).", "The sums count the calculated bands' states within 1.2 eV of the band edges, with BoltzTraP2's limit on the Fermi function's argument (fd._FD_XMAX) set to 60. For the second set, our script finds the mean squared velocity at each energy in bins of 0.005 meV, on up to eight randomly shifted k-meshes.", "BoltzTraP2 interpolated the bands from 397 k-points that symmetry leaves distinct, and misses further points near the edges by about 1 meV. The crystal's lattice planes lie up to 10.4 Å apart, so each k-point near a band edge was put on a line of 12 across the zone, at right angles to those planes. As a check, the sums were repeated with lines of half as many, and with a Fourier series that is smoother from one line to the next, each time with other random shifts. That changes the given tables of Seebeck coefficients and conductivities by 1% or less, with a coefficient's size taken as at least 86 μV/K and at most 500.", "The undoped values hang on the gap, and the coefficient above all on the assumption that electrons and holes have the same relaxation time. At 900 K they hold only for a perfect crystal, since a real one's defects can outnumber so few carriers. At 300 and 600 K so few carriers cross the gap that they aren't given.", "The values without an axis are for grains of all orientations side by side. In so low a symmetry the axes are the conductivity's principal ones, which are found anew at each doping and temperature. It can conduct under 5% as well along the third as it does at best, so the coefficient there is of little use.", "The remaining notes are on the crystal's structure and ground state.", "Another structure of this formula, one from the Materials Project in space group P1, lies 19 meV per atom below the crystal."]}, "run_times": {"this_property": ["r²SCAN+SOC single point with band energies, 4 runs (30 atoms, 24 k-points): from 60 s (bands at 36 k-points) to 1.9 min (bands at 84 k-points) on 16 vCPUs (AMD EPYC), summing to 6.7 min.", "r²SCAN+SOC single point with band energies (30 atoms, 24 k-points, bands at 146 k-points): 8.1 min on 16 vCPUs (Intel Xeon).", "BoltzTraP2, band interpolation and Boltzmann transport, 3 runs (30 atoms, 24 bands): from 15 s to 19 s (both of those: 397 irreducible k-points) on 4 vCPUs (AMD EPYC), summing to 50 s.", "BoltzTraP2, band interpolation and search for valleys (30 atoms, 24 bands, 257 irreducible k-points): 4 s on 4 vCPUs (AMD EPYC).", "Together these used 4.0 vCPU-hours."]}}